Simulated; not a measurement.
{"material": "amorphous SiO₂/largely crystalline HfO₂ with an oxide layer of 75% B and 25% Ce", "family": "dipole layers between amorphous silica and largely crystalline hafnia", "design": {"dopant": "B", "codopant": "Ce", "share": 25}, "added_cations_1e14_per_cm2": {"B": 5.44, "Ce": 1.81}, "method": "Learned potentials made this structure. NEP89 quenched the two films, and PET-MAD relaxed them, and then, with every mass set to 25 u, melted the middle of the stack at 5000 K, held it at 3200 K for 4.5 ps, cooled it to 1400 K in 9 ps and then to 100 K, and relaxed it. r²SCAN at 500 eV (PAW, Γ point, dipole correction) then relaxed it for up to 12 steps, towards 0.12 eV/Å. Atoms tagged 0 stayed where the potentials put them, and those tagged 2 moved as one body. The undoped stacks' and crystalline oxides' values were calculated beforehand in the DFT code, with the same PAW files. A threshold shift is the vacuum step of a blank, which is the same stack with a layer of HfO₂, less this stack's.", "check_against_measurements": "This method missed its check: for six elements, differences between mean shifts were 0.32 V off, where 0.25 was allowed and predicting no change gives 0.44. That supports a large change's direction, and not its size. The other quantities are unchecked. No measured shift was compared for B. No measured shift was compared for Ce.", "limits": "There is no silicon channel, gate metal or fixed charge, and the layer was put at the interface by hand. The potentials have no explicit long-range electrostatics. PET-MAD's energies favour large dipoles more than r²SCAN's do, so it probably exaggerates differences between layers. The slab's free faces can set its gap. The melt's height is fixed by an assumed volume for each oxide, which the added thickness mostly repeats.", "note": "This is one small glass. Its step scatters from glass to glass by 0.6 to 1.2 V, depending on the layer, so only the mean of many is a prediction. A state's shares are as the DFT code divides it among the atoms, and another division would give other shares.", "zero_of_the_shifts": "The blank only adds HfO₂ to HfO₂, which should shift nothing, yet its vacuum step lies 0.26 ± 0.05 V from that of the stack with no layer, for an unknown cause. So the zero of these shifts is unsure by about that much, and those from the blank were mostly more negative than the measured ones.", "threshold_shift_of_all_cells_V": {"mean": -0.508, "standard_error": 0.073, "cells": 122, "mean_from_the_stack_with_no_layer": -0.241}, "r2SCAN": {"vacuum_step_hafnia_less_silica_eV": -0.275, "slab_gap_eV": 1.403, "highest_filled_state_shares": {"O": 0.95, "Si": 0.0, "Hf": 0.05, "B": 0.0, "Ce": 0.0}, "lowest_empty_state_shares": {"O": 0.04, "Si": 0.0, "Hf": 0.0, "B": 0.0, "Ce": 0.96}, "threshold_shift_V": -0.676, "largest_force_left_eV_per_angstrom": 0.103, "dopants": {"B": {"effective_coordination_number": 2.97, "oxygen_bond_angstrom": 1.364, "share_of_its_oxygens_on_Si": 0.27, "share_of_its_oxygens_on_Hf": 0.4}, "Ce": {"effective_coordination_number": 4.66, "oxygen_bond_angstrom": 2.188, "share_of_its_oxygens_on_Si": 0.0, "share_of_its_oxygens_on_Hf": 0.8}}, "Si_O_Si_bridges": 45, "oxygens_on_one_Si": 6, "O_O_bonds": 0}, "structure_from_the_learned_potentials": {"cell_angstrom": [10.5, 10.5, 29.0], "elements": "O O O O Si O O Si O O O Si O O Si O O Si O O O O O O O O O O Si O Si O Si O O Si O Si O O O O Si O Si O O Si O O Si Si Si O O Si O O O O O Si Si O Si Si O Si Si Si O O O O O O O O O O Hf Hf Hf Hf Hf O Hf O O Hf Hf O O O O O O O O Hf O O O Hf Hf O Hf O O Hf Hf O Hf O O Hf O O O O O O Hf O O Hf Hf Hf O O Hf Hf Hf O Hf O O O O O O O O O B O O O O O Ce B O O O O O Ce O B B O O B B", "tags": "010000101011000010001100101101100111011101101010101010001111111000110110212121212221211122121222221122121221111222212111122112112111222211111221111111111111111111111", "positions_angstrom": [[1.927, 1.31, 7.731], [6.561, 7.068, 12.055], [3.949, 4.829, 5.96], [0.362, 1.265, 5.61], [1.901, 1.433, 6.098], [4.692, 8.739, 5.475], [7.906, 5.243, 17.928], [2.369, 4.428, 6.089], [2.068, 9.592, 16.234], [0.579, 6.617, 7.533], [1.142, 5.778, 11.857], [2.668, 5.221, 12.069], [9.398, 4.539, 7.31], [5.057, 4.369, 8.16], [8.849, 8.543, 6.155], [2.846, 0.21, 5.583], [0.613, 9.21, 12.237], [0.757, 1.27, 8.847], [10.086, 7.746, 5.434], [2.122, 8.178, 5.954], [9.388, 1.312, 11.467], [8.887, 5.815, 11.615], [7.41, 8.107, 5.522], [7.438, 3.297, 8.536], [2.91, 3.731, 11.444], [5.612, 6.641, 6.769], [4.808, 7.998, 9.71], [2.345, 8.365, 10.434], [5.364, 5.053, 6.729], [10.2, 3.644, 11.946], [2.997, 2.339, 12.312], [6.166, 9.104, 7.594], [8.04, 3.655, 7.059], [1.498, 1.676, 12.173], [10.481, 5.098, 9.63], [8.818, 8.359, 9.323], [9.86, 1.13, 8.042], [10.056, 9.44, 13.473], [4.122, 1.303, 11.77], [0.67, 2.533, 9.818], [2.357, 2.89, 5.536], [8.318, 9.802, 9.941], [7.44, 6.232, 10.981], [6.804, 4.389, 6.248], [0.234, 2.236, 11.341], [1.598, 4.3, 7.545], [5.148, 0.067, 9.591], [5.981, 8.136, 6.286], [6.797, 0.811, 11.511], [1.528, 5.65, 5.335], [5.383, 1.172, 10.741], [9.491, 1.085, 6.455], [6.124, 3.865, 9.304], [8.904, 10.156, 6.004], [3.611, 9.394, 7.781], [0.962, 7.053, 6.016], [3.228, 2.736, 13.861], [10.28, 8.133, 9.98], [7.767, 7.234, 9.766], [0.935, 10.495, 9.854], [6.598, 4.994, 10.364], [8.251, 0.101, 11.342], [3.771, 7.816, 10.948], [8.875, 8.168, 7.729], [4.966, 9.235, 8.672], [0.256, 5.11, 8.049], [3.668, 6.245, 11.327], [10.292, 5.137, 11.235], [3.306, 9.262, 6.182], [0.926, 9.068, 10.652], [5.477, 2.642, 10.102], [8.444, 2.309, 6.235], [2.574, 6.619, 23.603], [6.019, 0.139, 19.991], [2.57, 1.37, 23.606], [4.225, 0.149, 18.066], [6.072, 9.059, 23.662], [9.87, 2.786, 18.973], [4.319, 1.41, 21.652], [7.368, 3.44, 14.328], [9.573, 5.248, 22.132], [4.323, 2.663, 23.236], [0.824, 7.912, 23.234], [0.546, 0.694, 16.342], [7.821, 7.912, 23.233], [9.572, 5.633, 20.063], [0.818, 6.339, 19.366], [6.915, 0.16, 17.228], [7.822, 1.412, 21.651], [0.823, 2.662, 23.234], [0.897, 1.488, 19.476], [2.573, 9.06, 23.665], [2.013, 7.32, 15.568], [0.824, 4.133, 21.846], [0.818, 1.411, 21.65], [2.573, 3.811, 23.663], [9.571, 6.616, 23.604], [7.82, 6.662, 21.649], [5.272, 7.443, 14.035], [2.639, 9.445, 18.347], [6.071, 6.619, 23.604], [9.573, 3.808, 23.657], [2.711, 4.077, 15.752], [2.575, 10.498, 22.137], [0.082, 7.014, 15.984], [6.072, 1.37, 23.606], [6.072, 5.248, 22.133], [6.019, 5.66, 19.894], [9.602, 0.399, 20.055], [9.475, 3.962, 17.235], [6.036, 4.064, 17.834], [7.822, 9.385, 21.846], [6.072, 10.499, 22.136], [9.573, 9.056, 23.657], [6.073, 3.81, 23.66], [5.942, 9.464, 18.401], [4.32, 6.66, 21.647], [4.484, 8.1, 18.253], [7.724, 2.825, 17.423], [2.616, 2.701, 19.572], [0.869, 4.866, 17.947], [4.322, 4.133, 21.846], [4.322, 7.91, 23.234], [2.3, 7.764, 19.373], [2.538, 5.35, 20.023], [7.823, 2.663, 23.234], [7.828, 6.469, 19.477], [2.679, 3.797, 17.708], [4.322, 9.383, 21.847], [6.128, 2.788, 19.563], [4.1, 6.529, 19.476], [4.362, 1.652, 19.458], [9.574, 10.498, 22.134], [0.826, 9.384, 21.847], [2.573, 5.248, 22.133], [7.822, 4.135, 21.845], [10.381, 7.391, 17.902], [6.576, 5.481, 13.73], [4.222, 5.239, 17.998], [2.625, 0.154, 20.028], [1.47, 2.123, 17.383], [9.573, 1.366, 23.606], [0.822, 6.659, 21.649], [9.989, 2.526, 15.753], [2.533, 8.561, 15.407], [5.99, 4.576, 15.894], [4.189, 8.644, 12.268], [9.201, 0.241, 16.947], [2.966, 5.112, 13.649], [4.46, 2.738, 17.688], [8.816, 2.067, 14.057], [4.317, 8.309, 13.596], [7.406, 8.227, 18.851], [0.006, 0.281, 14.307], [3.48, 8.901, 14.488], [8.621, 9.744, 12.671], [9.908, 8.241, 14.531], [7.998, 1.566, 19.262], [9.761, 5.298, 15.743], [6.601, 4.524, 14.718], [6.128, 6.667, 13.299], [7.742, 0.589, 15.06], [0.864, 10.38, 18.226], [2.978, 3.98, 14.465], [7.967, 0.331, 16.371]]}, "structure_after_r2SCAN": {"cell_angstrom": [10.5, 10.5, 29.0], "elements": "O O O O Si O O Si O O O Si O O Si O O Si O O O O O O O O O O Si O Si O Si O O Si O Si O O O O Si O Si O O Si O O Si Si Si O O Si O O O O O Si Si O Si Si O Si Si Si O O O O O O O O O O Hf Hf Hf Hf Hf O Hf O O Hf Hf O O O O O O O O Hf O O O Hf Hf O Hf O O Hf Hf O Hf O O Hf O O O O O O Hf O O Hf Hf Hf O O Hf Hf Hf O Hf O O O O O O O O O B O O O O O Ce B O O O O O Ce O B B O O B B", "tags": "010000101011000010001100101101100111011101101010101010001111111000110110212121212221211122121222221122121221111222212111122112112111222211111221111111111111111111111", "positions_angstrom": [[1.927, 1.31, 7.731], [6.522, 7.128, 12.014], [3.949, 4.829, 5.96], [0.362, 1.265, 5.61], [1.901, 1.433, 6.098], [4.692, 8.739, 5.475], [7.576, 5.218, 17.718], [2.369, 4.428, 6.089], [1.82, 9.596, 16.024], [0.579, 6.617, 7.533], [1.096, 5.754, 11.861], [2.634, 5.198, 12.011], [9.398, 4.539, 7.31], [5.057, 4.369, 8.16], [8.849, 8.543, 6.155], [2.846, 0.21, 5.583], [0.626, 9.211, 12.209], [0.757, 1.27, 8.847], [10.086, 7.746, 5.434], [2.122, 8.178, 5.954], [9.308, 1.298, 11.402], [8.85, 5.844, 11.599], [7.41, 8.107, 5.522], [7.438, 3.297, 8.536], [2.823, 3.699, 11.394], [5.612, 6.641, 6.769], [4.786, 7.984, 9.678], [2.286, 8.308, 10.342], [5.364, 5.053, 6.729], [10.105, 3.636, 11.898], [2.917, 2.324, 12.288], [6.166, 9.104, 7.594], [8.04, 3.655, 7.059], [1.415, 1.663, 12.158], [10.46, 5.107, 9.622], [8.76, 8.382, 9.309], [9.86, 1.13, 8.042], [9.963, 9.42, 13.352], [4.048, 1.297, 11.733], [0.634, 2.53, 9.812], [2.357, 2.89, 5.536], [8.222, 9.847, 9.816], [7.402, 6.257, 10.968], [6.804, 4.389, 6.248], [0.157, 2.226, 11.325], [1.598, 4.3, 7.545], [5.117, 0.073, 9.578], [5.981, 8.136, 6.286], [6.738, 0.789, 11.502], [1.528, 5.65, 5.335], [5.329, 1.176, 10.738], [9.491, 1.085, 6.455], [6.12, 3.862, 9.306], [8.904, 10.156, 6.004], [3.611, 9.394, 7.781], [0.962, 7.053, 6.016], [3.142, 2.74, 13.828], [10.206, 8.169, 9.991], [7.721, 7.246, 9.74], [0.941, 10.487, 9.831], [6.581, 4.999, 10.359], [8.181, 0.087, 11.249], [3.71, 7.777, 10.878], [8.875, 8.168, 7.729], [4.966, 9.235, 8.672], [0.256, 5.11, 8.049], [3.615, 6.201, 11.218], [10.246, 5.138, 11.225], [3.306, 9.262, 6.182], [0.903, 9.06, 10.623], [5.472, 2.642, 10.104], [8.444, 2.309, 6.235], [2.291, 6.629, 23.373], [5.736, 0.117, 19.742], [2.287, 1.38, 23.376], [3.934, 0.138, 17.832], [5.789, 9.069, 23.432], [9.574, 2.791, 18.764], [4.036, 1.419, 21.422], [6.798, 3.211, 13.939], [9.289, 5.258, 21.902], [4.039, 2.672, 23.006], [0.54, 7.921, 23.003], [0.322, 0.713, 16.158], [7.538, 7.922, 23.003], [9.286, 5.647, 19.82], [0.532, 6.394, 19.165], [6.668, 0.115, 17.012], [7.538, 1.422, 21.421], [0.539, 2.671, 23.004], [0.605, 1.497, 19.268], [2.29, 9.07, 23.435], [1.869, 7.298, 15.434], [0.54, 4.143, 21.615], [0.535, 1.42, 21.42], [2.289, 3.82, 23.433], [9.288, 6.626, 23.374], [7.536, 6.671, 21.419], [5.172, 7.417, 13.972], [2.353, 9.427, 18.149], [5.787, 6.628, 23.373], [9.289, 3.817, 23.427], [2.42, 4.127, 15.632], [2.291, 10.508, 21.907], [-0.075, 6.944, 15.822], [5.789, 1.379, 23.376], [5.789, 5.258, 21.902], [5.724, 5.657, 19.714], [9.336, 0.395, 19.825], [9.182, 3.989, 17.044], [5.748, 3.999, 17.557], [7.538, 9.394, 21.616], [5.789, 10.508, 21.906], [9.29, 9.066, 23.427], [5.79, 3.82, 23.43], [5.63, 9.443, 18.152], [4.037, 6.669, 21.416], [4.172, 8.088, 18.02], [7.455, 2.803, 17.115], [2.33, 2.702, 19.396], [0.567, 4.958, 17.689], [4.039, 4.142, 21.616], [4.038, 7.92, 23.004], [2.042, 7.784, 19.235], [2.252, 5.332, 19.729], [7.539, 2.672, 23.004], [7.512, 6.448, 19.274], [2.388, 3.859, 17.608], [4.039, 9.392, 21.617], [5.86, 2.757, 19.291], [3.831, 6.525, 19.255], [4.069, 1.631, 19.236], [9.29, 10.508, 21.904], [0.543, 9.394, 21.617], [2.289, 5.257, 21.903], [7.538, 4.144, 21.614], [10.176, 7.478, 17.682], [6.398, 5.413, 13.523], [3.995, 5.244, 17.776], [2.35, 0.156, 19.798], [1.169, 2.18, 17.2], [9.289, 1.376, 23.376], [0.538, 6.669, 21.419], [9.718, 2.565, 15.534], [2.359, 8.548, 15.264], [5.65, 4.465, 15.608], [4.087, 8.604, 12.204], [8.95, 0.289, 16.734], [3.003, 5.114, 13.569], [4.126, 2.73, 17.486], [8.481, 2.058, 13.954], [4.214, 8.286, 13.538], [7.065, 8.192, 18.634], [-0.22, 0.309, 14.146], [3.374, 8.884, 14.416], [8.567, 9.62, 12.478], [9.814, 8.219, 14.4], [7.716, 1.526, 19.018], [9.448, 5.303, 15.542], [6.237, 4.377, 14.424], [6.016, 6.66, 13.208], [7.492, 0.447, 14.828], [0.599, 10.393, 18.008], [2.867, 3.998, 14.403], [7.718, 0.271, 16.157]]}, "run_times": ["melt and quench of 2 cells with the learned potential PET-MAD, 64 runs (165 atoms): 2,127 to 4,550 s each on 4 vCPUs (AMD EPYC, Intel Xeon).", "r²SCAN relaxation, 126 runs (165 atoms): 375 to 9,217 s each on 16 vCPUs (AMD EPYC, Intel Xeon).", "HSE06 single point, 3 runs (165 atoms): 893 to 955 s each on 16 vCPUs (Intel Xeon).", "r²SCAN relaxation, with no result as it passed its time limit: 21,604 s on 16 vCPUs (Intel Xeon)."]}